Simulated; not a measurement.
{"formula": "Fe2As", "space_group": "P4/nmm", "property": "plasma frequency and Fermi velocity", "method": {"name": "r²SCAN", "program": "The DFT code and BoltzTraP2 26.3.1", "known_error": "In our tests on 28 metals, its plasma frequencies missed the measured ones by 13% in the median and were mostly too high, most of all in the magnets Fe and FeSn, at 1.7 and 2.6 times the measured."}, "notes": ["BoltzTraP2 interpolated the bands from 1944 irreducible k-points. The sums over the Fermi surface are at 300 K, without spin–orbit coupling. The plasma frequency is Drude's, unscreened. All electrons are taken to have one mean free path λ, which isn't calculated. Correlations that make electrons heavier are left out.", "These are the figures of the magnetic order that is given, and can change much with that order.", "The remaining notes are on the crystal's structure and ground state.", "r²SCAN puts the magnetic metals Cr, Fe and Co too low in energy beside many of their compounds, so one that has been made can seem unstable, most of all where that element is among its competing phases.", "r²SCAN can give a metal moments that are too large, or that the real one lacks, and can choose the wrong order."], "caution": "The crystal's structure or ground state is in some doubt; see the notes after the results.", "structure": {"origin_choice": 2, "cell": {"a": 3.83, "c": 5.72}, "sites": [["Fe", "2a", 0.75, 0.25, 0], ["Fe", "2c", 0.25, 0.25, 0.2793], ["As", "2c", 0.25, 0.25, 0.7186]], "relaxed_in": "r²SCAN", "starting_structure": "a measured one from the Crystallography Open Database"}, "values": {"plasma_frequency_eV": 3.94, "rms_fermi_velocity_1e5_m_per_s": 4.4, "resistivity_times_mean_free_path_1e-16_ohm_m2": 14.6, "lowest_plasma_frequency_eV": 2.56, "highest_plasma_frequency_eV": 4.48, "resistivity_times_mean_free_path_along_best_axis_1e-16_ohm_m2": 11.7, "resistivity_times_mean_free_path_along_worst_axis_1e-16_ohm_m2": 29.1}, "ground_state": {"method": "r²SCAN", "program": "dft", "energy_above_hull_meV_per_atom": 42, "magnetic_order": "antiferromagnetic"}, "notes_on_the_results": {"notes": ["The plasma frequency is 4.48 eV in the ab plane and 2.56 along c, with a root mean square of 3.94.", "The resistivity times λ is 11.7 × 10⁻¹⁶ Ω m² in the ab plane and 29.1 along c, with a harmonic mean of 14.6.", "The remaining notes are on the crystal's structure and ground state.", "Its volume ends 7% larger than in the measured structure from which it began, which is beyond the usual error.", "Learned potentials relaxed some other structures of this formula and put them higher, and DFT didn't calculate them, so one may still be lower."]}, "run_times": {"this_property": ["r²SCAN single point with band energies, 13 runs (12 atoms, 486 k-points, spin-polarised): from 10 s (bands at 56 k-points) to 38 s (bands at 486 k-points) on 16 vCPUs (AMD EPYC), summing to 5.9 min.", "BoltzTraP2, band interpolation and Boltzmann transport, 5 runs (12 atoms): from 6 s (14 bands, 56 irreducible k-points) to 33 s (14 bands, 1,944 irreducible k-points) on 4 vCPUs (AMD EPYC), summing to 67 s.", "Together these used 99 vCPU-minutes."]}}